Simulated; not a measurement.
{"formula": "BaMg2Si", "space_group": "P4/nmm", "property": "optical response and colour of a metal", "method": {"name": "r²SCAN", "program": "dft", "known_error": "In our tests on 21 metals, its reflectance near 633 nm missed the measured one by 4 percentage points in the median, but by 19 to 28 in copper, TiN and AuAl₂, and in an earlier test by 38 in VN."}, "notes": ["The spectrum is that of independent particles, without local fields or spin–orbit coupling. The free electrons' damping isn't calculated, but taken as 0.1 eV. The transitions between bands are smeared by 0.1 eV, and their lifetimes, which would smooth peaks and dips, are left out.", "A reflectance is a flat surface's at normal incidence, and the colour is that of its mirror reflection in daylight. They and ε are means over polarisations. The film is free-standing and has that mean ε, and the sunlight is AM1.5G. The sphere is far smaller than the wavelength, and a value for a range is a mean over photon energy.", "The lowest plasmon is taken as the first energy at which ε₁ rises through zero with an ε₂ under 2, or under 5 if that zero is sharp. The strongest peak of energy loss can lie far higher. Over 8 eV ε₁ often grazes zero, so the plasmon can be many eV wide, and another zero could have counted. Its energy hasn't been tested against measurement."], "structure": {"origin_choice": 2, "cell": {"a": 4.597, "c": 10.674}, "sites": [["Ba", "2c", 0.25, 0.25, 0.253], ["Mg", "2a", 0.75, 0.25, 0], ["Mg", "2c", 0.25, 0.25, 0.5793], ["Si", "2c", 0.25, 0.25, 0.8514]], "relaxed_in": "r²SCAN", "starting_structure": "a calculated one from the Alexandria database"}, "values": {"unscreened_plasma_energy_of_free_electrons_eV": 2.56, "least_unscreened_plasma_energy_over_polarisations_eV": 1.11, "polarisation_of_plasmon_and_onset": "across c", "lowest_plasmon_eV": 11.03, "interband_onset_eV": null, "reflectance_percent": {"450 nm": 52, "550 nm": 52, "633 nm": 48, "650 nm": 47}, "permittivity_at_633_nm": {"ε1": 7.0, "ε2": 23}, "interband_ε2": {"0.5 eV": 13, "0.75 eV": 20, "1 eV": 10, "1.25 eV": 11, "1.5 eV": 17, "2 eV": 23, "3 eV": 13, "5 eV": 4.7}, "colour_CIELAB": {"L*": 77, "a*": -2, "b*": -2, "C*": 3}, "sunlight_absorbed_by_an_opaque_piece_percent": 50, "daylight_through_a_10_nm_film_percent": 21, "width_of_hyperbolic_range_eV": 0.07, "absorption_of_a_small_sphere_in_water_um2_per_um3": {"400 to 700 nm": 13, "700 to 1350 nm": 5.8}, "mean_interband_ε2_from_800_to_2500_nm": 14}, "ground_state": {"method": "r²SCAN", "program": "dft", "energy_above_hull_meV_per_atom": 84, "magnetic_order": "none"}, "notes_on_the_results": {"notes": ["The free electrons' plasma energy is 2.56 eV (3.0 across c and 1.1 along c). The plasmon is given for light polarised across c, where the crystal conducts best. That polarisation's ε₁ first rises through zero at 0.49 eV, but with an ε₂ of 25 that is too damped to count as a plasmon. The lowest zero that is sharp, or has little loss, is the plasmon at 11.03 eV.", "Up to 8 eV, the mean ε₂ of the transitions between bands has local peaks of 23 at 0.7 eV and 23 at 1.9 eV. For light polarised across c, the ε₂ of the transitions between bands is already over 1 at 0.3 eV, the lowest energy that is looked at, so no onset is given. A clear window, in which it stays under 1 just above the plasmon, is looked for only where the plasmon lies under 5 eV.", "At 633 nm, by axis, ε is 7.6 + 12i across c and 5.6 + 46i along c. Depending on the polarisation, it reflects 39% across c and 65% along c, a contrast of 25 points by the unrounded values.", "The absorption of a small sphere of it in water has no strong, clear peak between 0.5 and 5 eV, but rises to 114 μm² per μm³ by 5 eV. The sphere's plasmon needs ε₁ near −3.5 and a small ε₂.", "From 0.3 eV, the lowest energy that is looked at, to 0.37 eV the crystal is hyperbolic: ε₁ is negative for one polarisation and positive for another, and in both larger in size than ε₂. The loss matters least at 0.30 eV, where ε is −57 + 34i across c and 11 + 5.0i along c. Its upper end is set by the negative ε₁, and just beyond it ε is −23 + 24i across c."]}, "run_times": {"this_property": ["r²SCAN single point with independent-particle optics (8 atoms, 256 k-points, 128-point k-mesh for the optics, 108 bands, k·p interpolation between the k-points): 80 s on 4 vCPUs (AMD EPYC)."]}}